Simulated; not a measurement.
{"formula": "PrAlH6", "space_group": "R-3m", "property": "dielectric response", "method": {"name": "r²SCAN perturbation theory, at 0 K", "program": "our DFT code", "known_error": "In our tests against measurements, in r²SCAN, electronic permittivities of main-group and closed-shell compounds were typically 4% too high (65 crystals), but no tested crystal had 4f in the core without being an oxide."}, "notes": ["The indices and the reflectance, at normal incidence, hold well below the gap and above the vibrations, and the polarisability is by Clausius and Mossotti's relation. A single permittivity is a mean over directions, and the single index and the reflectance follow from the mean electronic permittivity. The principal indices are listed lowest first, and the birefringence is their spread.", "Tensors have x along a and y in the plane of a and b, and a Born tensor is that of the atom at its site's listed position, with a row for each direction of the field.", "The listed frequencies are harmonic, at Γ and transverse, with each degenerate set given once, and a negative one is imaginary. Stability away from Γ wasn't calculated.", "The remaining notes are on the crystal's structure and ground state.", "Pr is calculated as trivalent, with its 4f electrons held in the core, so their moment and levels are left out. Its PAW file is pslibrary's, regenerated with an added f projector that was set by agreement with VASP.", "The gap in r²SCAN is usually too narrow, but the 4f levels that are left out, above all Pr's and Tb's, can really lie inside a wide gap, and make the real one narrower still."], "caution": "Some of these results are doubtful; see the notes after them.", "structure": {"cell": {"a": 6.474, "c": 6.234}, "sites": [["Pr", "3a", 0, 0, 0], ["Al", "3b", 0, 0, 0.5], ["H", "18h", 0.1186, 0.8814, 0.6747]], "relaxed_in": "r²SCAN", "starting_structure": "a calculated one from the Materials Project"}, "values": {"static_permittivity": null, "electronic_permittivity": 5.9, "ionic_permittivity": null, "refractive_index": 2.43, "principal_refractive_indices": [2.422, 2.422, 2.446], "birefringence": 0.024, "reflectance_below_the_gap": 0.174, "electronic_polarisability_Å3_per_formula_unit": 11.2, "static_permittivity_tensor": null, "electronic_permittivity_tensor": [[5.86, 0, 0], [0, 5.86, 0], [0, 0, 5.98]], "born_charges_e": [{"site": "Pr", "mean": 4.22, "tensor": [[4.22, 0, 0], [0, 4.22, 0], [0, 0, 4.21]]}, {"site": "Al", "mean": 2.45, "tensor": [[2.23, 0, 0], [0, 2.23, 0], [0, 0, 2.89]]}, {"site": "H", "mean": -1.11, "tensor": [[-1.3, 0.39, 0.02], [0.39, -0.85, -0.01], [0.09, -0.05, -1.18]]}], "infrared_active_frequencies_cm-1": [181, 284, 670, 757, 882, 1411, 1535], "permittivity_that_each_adds": null, "other_optical_frequencies_cm-1": [-137, 787, 789, 1006, 1117, 1474, 1713], "highest_polar_longitudinal_frequency_cm-1": 1582}, "ground_state": {"method": "r²SCAN", "program": "our DFT code", "energy_above_hull_meV_per_atom": 0, "magnetic_order_without_4f_moments": "none"}, "notes_on_the_results": {"notes": ["The static permittivity is too unsure to count as a result. A vibration at Γ is imaginary, at 137i cm⁻¹, so in r²SCAN the crystal would distort, unless zero-point motion or heat holds it. The ions' response holds only at a minimum. Moving the atoms along the vibration at 137i cm⁻¹ would lower the space group to R-3. As calculated, the static permittivity would be 20.9 in the plane of a and b and 21.0 along c, with a mean of 20.9.", "The lowest optical vibration's kinetic energy is 100% H, and the highest one's 100% H.", "The structure's symmetry forbids piezoelectricity."]}, "run_times": {"this_property": ["Our DFT code, r²SCAN DFPT Γ-point phonons, permittivity and Born charges with their ground state (8 atoms, 128 k-points, 128-point k-mesh for the field's response in a reduced basis, 768-point k-mesh for the sum of the electric susceptibility): 76 s on 4 vCPUs (Intel Xeon)."]}}